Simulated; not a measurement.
{"formula": "Ac2CuRuO6", "space_group": "I4/m", "property": "plasma frequency and Fermi velocity", "method": {"name": "r²SCAN+U (U = 3 eV on Cu)", "program": "The DFT code and BoltzTraP2 26.3.1", "known_error": "In our tests on 28 metals, its plasma frequencies missed the measured ones by 13% in the median and were mostly too high, most of all in the magnets Fe and FeSn, at 1.7 and 2.6 times the measured."}, "notes": ["BoltzTraP2 interpolated the bands from 332 irreducible k-points. The sums over the Fermi surface are at 300 K, without spin–orbit coupling. The plasma frequency is Drude's, unscreened. All electrons are taken to have one mean free path λ, which isn't calculated. Correlations that make electrons heavier are left out.", "These figures depend on the U, and this method can leave a real Mott insulator metallic.", "These are the figures of the magnetic order that is given, and can change much with that order.", "The remaining notes are on the crystal's structure and ground state.", "The ground state's two gaps alone don't show whether spin–orbit coupling has inverted the bands.", "The magnetic orders were compared without spin–orbit coupling, which is strong on Ru, and can change which is lowest.", "r²SCAN+U can choose the wrong magnetic order, or give one to a crystal that really has none."], "caution": "Some of these results are doubtful; see the notes after them.", "values": {"plasma_frequency_eV": 0.23, "rms_fermi_velocity_1e5_m_per_s": 0.96, "resistivity_times_mean_free_path_1e-16_ohm_m2": 960, "lowest_plasma_frequency_eV": 0.14, "highest_plasma_frequency_eV": 0.27, "resistivity_times_mean_free_path_along_best_axis_1e-16_ohm_m2": 753, "resistivity_times_mean_free_path_along_worst_axis_1e-16_ohm_m2": null}, "structure": {"cell": {"a": 5.584, "c": 8.299}, "sites": [["Cu", "2a", 0, 0, 0], ["Ac", "4d", 0, 0.5, 0.25], ["Ru", "2b", 0, 0, 0.5], ["O", "4e", 0, 0, 0.2664], ["O", "8h", 0.1964, 0.3033, 0]], "relaxed_in": "r²SCAN+U (U = 3 eV on Cu)", "starting_structure": "a calculated one from the Open Quantum Materials Database"}, "ground_state": {"method": "r²SCAN+U", "program": "dft", "energy_above_hull_meV_per_atom": 0, "magnetic_order": "antiferromagnetic", "kind_of_order_is_decided_in_this_method": false}, "notes_on_the_results": {"notes": ["The plasma frequency is 0.27 eV in the ab plane and 0.14 along c, with a root mean square of 0.23. On their own k-mesh, these sums have 0.029 states per eV and atom at the Fermi level.", "The resistivity times λ is 753 × 10⁻¹⁶ Ω m² in the ab plane and 2100 along c, with a harmonic mean of 960. A product of over 999 isn't given as a value, since it is only rough, and the k-mesh's noise can make it far too low.", "A plasma frequency under 0.2 eV may be mostly the k-mesh's noise.", "In this method it has few carriers, whose number rests on a slight overlap of the bands, so these figures are only rough.", "The remaining notes are on the crystal's structure and ground state.", "The magnetic order is undecided, since the lowest states are too close to rank with confidence.", "The Cu and Ru ions lie on a symmetry axis and, by a rough count from the net moment, may have their d level partly filled, and no run started from a Jahn–Teller distortion that alternates from ion to ion. So r²SCAN+U could have missed a gap that needs such a distortion, or an order of the orbitals or charges.", "The crystal comes out as a metal with its U, which suits insulators: a U favours moments, and an order of charges or orbitals that would open a gap can be missed."]}, "run_times": {"this_property": ["r²SCAN+U single point with band energies, 5 runs (20 atoms, 392 k-points, spin-polarised): from 97 s (bands at 126 k-points) to 6.3 min (bands at 320 k-points) on 16 vCPUs (Intel Xeon), summing to 17 min.", "BoltzTraP2, band interpolation and Boltzmann transport, 3 runs (20 atoms, 8 bands): from 3 s (51 irreducible k-points) to 3 s (332 irreducible k-points) on 4 vCPUs (AMD EPYC), summing to 9 s.", "Together these used 4.6 vCPU-hours."]}}